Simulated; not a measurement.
{"formula": "Sr2Au", "space_group": "Pnma", "property": "Mössbauer parameters", "of": {"nucleus": "197Au"}, "method": {"name": "r²SCAN", "program": "dft", "known_error": "Those of linear gold(I) were 11 to 38% too small, and those of square-planar gold(III) up to 1.9 mm/s off, most of all where the measured one is near zero."}, "notes": ["Spin–orbit coupling is left out, which can move the gradients at and beside Au. In our tests it moved some heavy elements' by next to nothing, and Bi's in Bi₂Se₃ by over half.", "Where the asymmetry is near 1, the signs and Vzz's axis say little.", "The line was fitted to shifts from −1.47 to +2.45 mm/s, so one outside that range may be further off."], "caution": "The crystal's structure or ground state is in some doubt; see the notes after the results.", "structure": {"cell": {"a": 8.358, "b": 4.95, "c": 10.113}, "sites": [["Sr", "4c", 0.0158, 0.25, 0.163], ["Sr", "4c", 0.1432, 0.25, 0.575], ["Au", "4c", 0.2485, 0.25, 0.89]], "relaxed_in": "r²SCAN", "starting_structure": "a calculated one from the Alexandria database"}, "values": {"sites": {"Au": {"isomer_shift_mm_per_s": null, "quadrupole_splitting_mm_per_s": -0.77, "Vzz_1e21_V_per_m2": -6.34, "asymmetry": 0.95, "Vzz_axis": "towards a neighbouring Sr"}}}, "ground_state": {"method": "r²SCAN", "program": "dft", "energy_above_hull_meV_per_atom": 38, "magnetic_order": "none"}, "notes_on_the_results": {"notes": ["The parameters are for atoms at rest. Velocities are for the γ ray of 77.3 keV. The splitting has the sign of eQVzz, for the ground level's tabulated quadrupole moment Q of +547 mb (Stone, IAEA, INDC(NDS)-0833, 2021).", "At Au the isomer shift comes out as +6.50 mm/s.", "By Löwdin's projections in the DFT code, Au's d orbitals hold 9.69 electrons, and dxy + dx²−y² − (dxz + dyz)/2 − dz² is 0.00, with z along the axis of Vzz. These counts move charge from anions to cations, so they compare only between sites with like neighbours, and to about 0.03 electron. A positive imbalance makes Vzz more positive, but uneven p orbitals, which aren't counted, often outweigh it.", "The isomer shift is against a source in Pt, from the density at the nucleus by a straight line that is fitted to the measured shifts of 12 sites. It misses those by nearly a fifth of their range, so the shift isn't given as a value.", "The remaining notes are on the crystal's structure and ground state.", "Another structure of this formula, one built by analogy with a form of SrCaAu, in space group Pbca, lies 38 meV per atom below the crystal."]}, "run_times": {"this_property": ["r²SCAN single point with electric field gradients (12 atoms, 480 k-points): 2.8 min on 4 vCPUs (Intel Xeon).", "r²SCAN single point with electric field gradients on a coarser k-mesh as a check (12 atoms, 224 k-points): 58 s on 4 vCPUs (Intel Xeon).", "r²SCAN single point (12 atoms, 224 k-points): 20 s on 16 vCPUs (Intel Xeon).", "Together these used 20 vCPU-minutes."]}}